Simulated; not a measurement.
{"formula": "Ru3Al2Si3", "space_group": "P-1", "property": "dielectric response", "method": {"name": "r²SCAN perturbation theory, at 0 K", "program": "dft", "known_error": "In our tests against measurements, in r²SCAN, electronic permittivities were typically 5% off (81 crystals)."}, "notes": ["The remaining notes are on the crystal's structure and ground state.", "In an intermetallic compound, boride, carbide or silicide of a transition metal, the gap in r²SCAN can be too wide as well as too narrow."], "caution": "Some of these results are doubtful; see the notes after them.", "values": {"static_permittivity": null, "electronic_permittivity": null, "ionic_permittivity": null, "refractive_index": null, "principal_refractive_indices": null, "birefringence": null, "reflectance_below_the_gap": null, "electronic_polarisability_Å3_per_formula_unit": null, "static_permittivity_tensor": null, "electronic_permittivity_tensor": null, "born_charges_e": null, "infrared_active_frequencies_cm-1": null, "permittivity_that_each_adds": null, "other_optical_frequencies_cm-1": null, "highest_polar_longitudinal_frequency_cm-1": null}, "structure": {"cell": {"a": 4.756, "b": 6.635, "c": 7.817, "alpha": 102.7, "beta": 106.35, "gamma": 100.59}, "sites": [["Ru", "2i", 0.0399, 0.2886, 0.4217], ["Ru", "2i", 0.1372, 0.32, 0.0571], ["Ru", "2i", 0.3683, 0.0269, 0.2343], ["Al", "2i", 0.048, 0.643, 0.2681], ["Al", "2i", 0.4219, 0.6749, 0.0592], ["Si", "2i", 0.1891, 0.9771, 0.8884], ["Si", "2i", 0.2657, 0.0253, 0.5227], ["Si", "2i", 0.4589, 0.5848, 0.6484]], "relaxed_in": "r²SCAN", "starting_structure": "a guess, made by putting other elements into another crystal's structure, and relaxing or resizing it with learned potentials"}, "ground_state": {"method": "r²SCAN", "program": "dft", "energy_above_hull_meV_per_atom": 0, "magnetic_order": "none"}, "notes_on_the_results": {"notes": ["The k-mesh may be coarse for the vibrations. It wasn't refined further, since a small error in their forces would change the static permittivity by under 4%.", "The numbers that follow are only as calculated, and are too unsure to count as results. In r²SCAN the least direct gap is only 0.19 eV, under our limit of 0.3 eV, below which the response to a field may not be converged.", "Electronic permittivity ε∞, with the ions held: principal values of 20.58, 21.44 and 26.13, with a mean of 22.72. Well below the gap and above the vibrations, the mean gives a refractive index of 4.766, and the birefringence is 0.575. The least direct gap is only 0.19 eV in r²SCAN, whose gaps are usually too narrow, so the electronic permittivity and the figures that grow with it may be too large. In our tests r²SCAN's ε∞ was 7% above measurement in GaAs, but 29% in Cu₂O, whose band edge has d states.", "Born charges in e, as means over directions, with their range over an element's sites: Ru −6.13 to −5.65, Al +2.96 to +3.22, Si +3.57 to +4.23.", "Static permittivity, with the ions free and the cell held: principal values of 36.3, 44.0 and 46.6, with a mean of 42.3. Of the 19.6 that the ions add to the mean permittivity, 2.24 comes from the vibration at 188 cm⁻¹ (kinetic energy 48% Al and 43% Ru), 1.84 from that at 227 cm⁻¹ (49% Si, 38% Ru and 13% Al) and 1.72 from that at 289 cm⁻¹ (50% Al, 29% Si and 21% Ru). The lowest vibration that adds 0.1 or more is at 151 cm⁻¹ (68% Ru, 17% Si and 16% Al), and adds 0.94. The polar vibrations' mean frequency, weighted by what each adds and taken over inverse squares, is 237 cm⁻¹.", "Optical vibrations at Γ, without the longitudinal shift, run from 118 to 564 cm⁻¹, and number 45. The lowest optical vibration's kinetic energy is 77% Al and 14% Ru, and the highest one's 97% Si. With the field that a long polar wave brings, the polar vibrations reach 496 cm⁻¹ at most, so the highest frequency is still the 564 of one that isn't polar."]}, "run_times": {"this_property": ["r²SCAN DFPT Γ-point phonons, permittivity and Born charges with their ground state (16 atoms, 192 k-points, further k-points of its own for the field's response): 3.0 min on 16 vCPUs (AMD EPYC)."]}}